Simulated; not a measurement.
{"formula": "PdGeBi", "space_group": "C2/m", "property": "plasma frequency and Fermi velocity", "method": {"name": "r²SCAN", "program": "The DFT code and BoltzTraP2 26.3.1", "known_error": "In our tests on 28 metals, its plasma frequencies missed the measured ones by 13% in the median and were mostly too high, most of all in the magnets Fe and FeSn, at 1.7 and 2.6 times the measured."}, "notes": ["BoltzTraP2 interpolated the bands from 1139 irreducible k-points. The sums over the Fermi surface are at 300 K, without spin–orbit coupling. The plasma frequency is Drude's, unscreened. All electrons are taken to have one mean free path λ, which isn't calculated. Correlations that make electrons heavier are left out."], "structure": {"cell": {"a": 8.777, "b": 4.039, "c": 7.644, "beta": 97.08}, "sites": [["Pd", "4i", 0.1856, 0, 0.2652], ["Ge", "4i", 0.3664, 0, 0.5488], ["Bi", "4i", 0.1343, 0, 0.866]], "relaxed_in": "r²SCAN", "starting_structure": "a calculated one from the Alexandria database"}, "values": {"plasma_frequency_eV": 4.8, "rms_fermi_velocity_1e5_m_per_s": 7.62, "resistivity_times_mean_free_path_1e-16_ohm_m2": 17.1, "lowest_plasma_frequency_eV": 4.31, "highest_plasma_frequency_eV": 5.47, "resistivity_times_mean_free_path_along_best_axis_1e-16_ohm_m2": 13.5, "resistivity_times_mean_free_path_along_worst_axis_1e-16_ohm_m2": 21.5}, "ground_state": {"method": "r²SCAN", "program": "dft", "energy_above_hull_meV_per_atom": 110, "magnetic_order": "none"}, "notes_on_the_results": {"notes": ["The plasma frequency is 5.47 eV along b, 4.53 at 6° from a and 4.31 at 6° from the normal to the ab plane, with a root mean square of 4.80. On their own k-mesh, these sums have 0.34 states per eV and atom at the Fermi level.", "The resistivity times λ is 13.5 × 10⁻¹⁶ Ω m² along b, 18.3 along a and 21.5 normal to the ab plane, with a harmonic mean of 17.1."]}, "run_times": {"this_property": ["r²SCAN single point with band energies, 5 runs (6 atoms, 360 k-points): from 10 s (bands at 417 k-points) to 16 s (bands at 1,139 k-points) on 16 vCPUs, summing to 61 s.", "BoltzTraP2, band interpolation and Boltzmann transport, 3 runs (6 atoms, 5 bands): from 10 s (163 irreducible k-points) to 13 s (1,139 irreducible k-points) on 4 vCPUs, summing to 33 s.", "Together these used 18 vCPU-minutes."]}}